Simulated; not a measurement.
{"formula": "InAs", "space_group": "P6_3mc", "property": "point defect", "of": {"defect": "In on As's site"}, "method": {"name": "r²SCAN+rVV10 supercell at one k-point, searched from several starting structures in PBEsol, corrected for its size, and set against HSE06's band edges", "program": "VASP 6.6.1, with our DFT code for the band edges and the permittivity, and pydefect 0.10.1 for the correction", "known_error": "This sort of defect wasn't checked systematically, but donors' levels deeper than 0.1 eV were 0.4 eV from measured ones on average, and anion vacancies' 0.6 eV; formation energies were 0.5 eV off for Schottky and Frenkel pairs, nearly all in halides, and a like calculation of neutral oxygen vacancies was 0.8 eV off."}, "caution": "Some of these results are doubtful; see the notes after them.", "values": {"host_band_gap_eV": 0.47, "stable_charges": [1, 0], "transition_levels": [{"charges": "+1/0", "above_valence_band_eV": 0.26, "below_conduction_band_eV": 0.21}], "formation_energy_with_fermi_level_at_valence_band_top_eV": {"+4": 2.52, "+3": 2.29, "+2": 1.9, "+1": 1.55, "0": 1.81, "-1": 2.35, "-2": 3.26}, "formation_energy_with_fermi_level_in_mid_gap_eV": 1.78, "growth_for_these_energies": {"favours_the_defect": "most", "chemical_potentials_from_elements_at_0_K_eV": {"In": 0.0, "As": -0.71}, "in_equilibrium_with": ["elemental In"]}, "opposite_growth": {"chemical_potentials_from_elements_at_0_K_eV": {"In": -0.71, "As": 0.0}, "in_equilibrium_with": ["elemental As"], "adds_to_formation_energy_eV": 1.41}, "unpaired_electrons": {"+1": 1, "0": 2}, "capture_of_a_carrier": {"charge_before": 0, "captures": "hole", "zero_phonon_line_eV": 0.26, "relaxation_energy_eV": 0.12, "mean_phonon_energy_meV": 16, "huang_rhys_factor": 7.3, "classical_barrier_to_nonradiative_capture_eV": 0.04, "emission_peak_if_radiative_eV": null, "emission_width_at_300_K_eV": null}}, "structure": {"cell": {"a": 4.291, "c": 7.054}, "sites": [["In", "2b", "1/3", "2/3", 0], ["As", "2b", "1/3", "2/3", 0.3743]], "relaxed_in": "r²SCAN+rVV10", "starting_structure": "a calculated one from the Open Quantum Materials Database"}, "ground_state": {"method": "r²SCAN+rVV10", "program": "our DFT code", "energy_above_hull_meV_per_atom": 7, "magnetic_order": "none"}, "notes_on_the_results": {"notes": ["Charges from +4 to −2 were calculated, in a supercell of 48 atoms whose images lie 11.1 Å apart. There, at one mean-value k-point, away from Γ, VASP relaxed 22 defect structures with PBEsol, and then, with r²SCAN+rVV10, the best at each charge that the defect held. A relaxation stops, often at its first step in the second functional, once it is predicted to gain under 4 meV more in the first or 8 meV in the second, and that gain is counted. One that runs out of steps may have up to 50 meV left. The size correction (after Kumagai and Oba) uses a static permittivity of 13.1 to 14.5 by axis, from our DFT code's perturbation theory with r²SCAN. That functional gives this crystal a direct gap of only 0.21 eV, so the permittivity is a rough one, from a coarse k-mesh that avoids the points of high symmetry.", "Aligned by the mean electrostatic potential, HSE06's valence-band top lies 0.14 eV below r²SCAN+rVV10's, and its conduction-band bottom 0.15 eV above r²SCAN+rVV10's, whose gap is 0.18 eV with the supercell's settings. Unless it is said below, a deep level stays put while those edges move, so its depth changes by that edge's shift.", "No negative state was found to be stable in the gap (though the crossing (0/−1) lies only 0.08 eV inside the conduction band).", "At a charge of 0, with two unpaired electrons and 34% of the atoms' spin on two In, it has 4 In at 2.72 to 2.80 Å, where As had 4 In at 2.63 Å. At a charge of +1, with one unpaired electron and 49% of the atoms' spin on three In, it has 4 In at 2.77 to 2.97 Å, where As had 4 In at 2.63 Å.", "At a charge of 0 the defect can capture a hole from the valence-band top, which frees 0.26 eV. The atoms then move, by 3.5 amu^½ Å in mass-weighted distance, and give 0.12 eV to phonons, so the emission peaks at 0.14 eV. By the forces that set off that motion, the phonons' mean energy is 16 meV, and so the Huang–Rhys factor is 7.3. That makes the band 0.10 eV wide at half its height in the cold, and 0.19 eV at 300 K. The two states' parabolas cross 0.04 eV up, which is the classical barrier to capture without light. Any error in HSE06's gap passes into these energies. Stiff modes rule the phonons' mean energy, so the Huang–Rhys factor is a lower bound. By these energies so much of what the capture frees goes to phonons that it would hardly give light, so its peak and width are only for information. In our tests in GaN, this method's emission peaks were 0.15 to 0.9 eV too low.", "At a charge of +3 and +2, where it isn't stable, the last carriers may be the band's own, which only so small a cell holds near the defect. The size correction reaches 2.0 eV, so the energy at a charge of +4 is less sure. Each charge's spin was chosen in PBEsol, at a k-point that splits degenerate levels, so a higher one may be the true one. Only the nearest neighbours are listed, so longer bonds may be left out.", "The remaining notes are on the crystal's structure and ground state.", "The crystal lies 7 meV per atom above another structure of this formula, a measured one (COD 1537448) in space group F-43m.", "In r²SCAN+rVV10, a gap as narrow as this crystal's is often half the real one, or less."]}, "run_times": {"this_property": ["Our DFT code, r²SCAN single point, 2 runs (4 atoms): 6 s (108 k-points) and 10 s (486 k-points) on 4 vCPUs (Intel Xeon).", "Our DFT code, r²SCAN single point with band energies, 3 runs (4 atoms): from 6 s (245 k-points, bands at 3 k-points) to 14 s (245 k-points, bands at 112 k-points) on 4 vCPUs, summing to 28 s.", "Our DFT code, HSE06 single point (4 atoms, 196 k-points): 16 s on 16 vCPUs (AMD EPYC).", "Our DFT code, HSE06 single point with band energies (4 atoms, 196 k-points, bands at 3 k-points): 43 s on 16 vCPUs (AMD EPYC).", "Our DFT code, r²SCAN DFPT permittivity and Born charges with their ground state (4 atoms, 75 k-points): 95 s on 4 vCPUs (AMD EPYC).", "Our DFT code, r²SCAN DFPT Γ-point phonons with their ground state (4 atoms, 75 k-points): 3.8 min on 4 vCPUs (AMD EPYC).", "pydefect, finite-size charge corrections, 26 runs: 2 to 5 s each on 4 vCPUs (Intel Xeon), summing to 58 s.", "Its runs, timed or not, include those on the perfect crystal, and any on an element, but not those behind its hull of competing phases."]}}